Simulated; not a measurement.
{"formula": "Y2Ir2Ag", "space_group": "Immm", "property": "electric field gradients and quadrupole couplings", "method": {"name": "r²SCAN", "program": "dft", "known_error": "These runs use's own PAW data, which differ from the ground state's."}, "notes": ["The gradients are for atoms at rest. Vzz is the tensor's principal value of largest size. A coupling is the size of eQVzz/h, for the isotope's tabulated quadrupole moment Q (Stone, IAEA, INDC(NDS)-0833, 2021).", "Spin–orbit coupling is left out, which can move the gradients at and beside Ir. In our tests it moved some heavy elements' by next to nothing, and Bi's in Bi₂Se₃ by over half."], "caution": "Some of these results are doubtful; see the notes after them.", "values": {"sites": {"Y": {"Vzz_1e21_V_per_m2": -6.12, "asymmetry": 0.59}, "Ir": {"Vzz_1e21_V_per_m2": 20.6, "asymmetry": 0.9, "Vzz_axis": "along c", "isotope": "191Ir", "quadrupole_coupling_size_MHz": 407, "highest_NQR_line_MHz": 229}, "Ag": {"Vzz_1e21_V_per_m2": 15.5, "asymmetry": 0.48}}}, "structure": {"cell": {"a": 4.428, "b": 5.823, "c": 8.043}, "sites": [["Y", "4i", 0, 0, 0.2902], ["Ir", "4g", 0, 0.286, 0], ["Ag", "2b", 0, 0.5, 0.5]], "relaxed_in": "r²SCAN", "starting_structure": "a calculated one from the Alexandria database"}, "ground_state": {"method": "r²SCAN", "program": "dft", "energy_above_hull_meV_per_atom": 26, "magnetic_order": "none"}, "notes_on_the_results": {"notes": ["By Löwdin's projections in the DFT code, Ir's d orbitals hold 8.18 electrons, and dxy + dx²−y² − (dxz + dyz)/2 − dz² is −0.20, with z along the axis of Vzz. These counts move charge from anions to cations, so they compare only between sites with like neighbours, and to about 0.03 electron. A positive imbalance makes Vzz more positive, but uneven p orbitals, which aren't counted, often outweigh it.", "The gradient at Ir is less sure than the known error says.", "At Y and Ag, a coarser mesh of k-points may change the gradient by up to a quarter, or by 0.04 × 10²¹ V/m² where it is small.", "Where the asymmetry is near 1, Vzz's sign and axis say little."]}, "run_times": {"this_property": ["r²SCAN single point with electric field gradients (5 atoms, 4,000 k-points): 4.1 min on 4 vCPUs (Intel Xeon).", "r²SCAN single point with electric field gradients on a coarser k-mesh as a check (5 atoms, 1,944 k-points): 23 s on 4 vCPUs (Intel Xeon).", "r²SCAN single point (5 atoms, 864 k-points): 17 s on 4 vCPUs (AMD EPYC).", "Together these used 19 vCPU-minutes."]}}